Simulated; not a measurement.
{"formula": "Na2SnBr6", "space_group": "P-31m", "property": "electric field gradients and quadrupole couplings", "method": {"name": "r²SCAN+rVV10", "program": "dft", "known_error": "In our tests on 74 crystals, 83 quadrupole couplings of various elements lay typically 10% from the measured ones, and within 25% four times in five, though small ones can be far off."}, "notes": ["The gradients are for atoms at rest. Vzz is the tensor's principal value of largest size. A coupling is the size of eQVzz/h, for the isotope's tabulated quadrupole moment Q (Stone, IAEA, INDC(NDS)-0833, 2021).", "Spin–orbit coupling is left out, which can move the gradients at and beside Sn. In our tests it moved some heavy elements' by next to nothing, and Bi's in Bi₂Se₃ by over half.", "The remaining notes are on the crystal's structure and ground state.", "The gap of a halide in r²SCAN+rVV10 is typically 25 to 35% too narrow, by our tests."], "values": {"sites": {"Na": {"Vzz_1e21_V_per_m2": 0.21, "asymmetry": 0.0, "isotope": "23Na", "quadrupole_coupling_size_MHz": 0.534, "highest_NQR_line_MHz": 0.267}, "Sn": {"Vzz_1e21_V_per_m2": -0.006, "asymmetry": 0.0}, "Br": {"Vzz_1e21_V_per_m2": 37.3, "asymmetry": 0.05, "Vzz_axis": "towards a neighbouring Sn", "isotope": "79Br", "quadrupole_coupling_size_MHz": 279, "highest_NQR_line_MHz": 139}}}, "structure": {"cell": {"a": 7.082, "c": 6.402}, "sites": [["Na", "2c", "1/3", "2/3", 0], ["Sn", "1a", 0, 0, 0], ["Br", "6k", 0.3017, 0, 0.2405]], "relaxed_in": "r²SCAN+rVV10", "starting_structure": "a calculated one, made by putting other elements into a structure from the Materials Project or the Crystallography Open Database and relaxing it with the learned potential PET-OMat"}, "ground_state": {"method": "r²SCAN+rVV10", "program": "dft", "energy_above_hull_meV_per_atom": 8, "magnetic_order": "none"}, "notes_on_the_results": {"notes": ["Among the atoms of Br, Vzz lies along 3 different directions.", "By Löwdin's projections, Br's p orbital along the axis of Vzz holds 1.57 electrons, and the two across it 1.93 each on average. These counts move charge from anions to cations, so they compare only between sites with like neighbours, and to about 0.03 electron. In our tests such counts followed large changes of a gradient, but not always those of about 10%.", "The remaining notes are on the crystal's structure and ground state.", "The crystal lies 8 meV per atom above another structure of this formula, one built by analogy with a form of K₂SnBr₆, in space group P2_1/c."]}, "run_times": {"this_property": ["r²SCAN+rVV10 single point with electric field gradients (9 atoms, 150 k-points): 17 s on 4 vCPUs (Intel Xeon).", "r²SCAN+rVV10 single point (9 atoms, 150 k-points): 22 s on 4 vCPUs (Intel Xeon).", "Together these used 2.6 vCPU-minutes."]}}